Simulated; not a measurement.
{"formula": "BaOsCl6", "space_group": "R-3m", "property": "refractive index and optical absorption", "method": {"name": "r²SCAN+rVV10 by independent particles, moved to HSE06's gap, without excitons, local fields, phonons or spin–orbit coupling", "program": "dft", "known_error": "In our test on PbTe, whose gap spin–orbit coupling nearly closes, this method falsely made it a solar cell of 28% efficiency."}, "notes": ["Spin–orbit coupling, which is left out, may change the gap and this spectrum.", "The onsets share the error of HSE06's gap. In our one test on a magnet of a 4d or 5d metal HSE06's gap was about 2 eV wider than the measured one, and in 44 magnetic insulators of 3d metals it missed by 0.7 eV on average.", "The remaining notes are on the crystal's structure and ground state.", "Without a U, the gap in r²SCAN+rVV10 of a compound with moments on an open d shell can be several times too narrow.", "With spin–orbit coupling a gap in r²SCAN+rVV10 is usually too narrow, so it needn't be nearer the real one than the gap without.", "The magnetic orders were compared without spin–orbit coupling, which is strong on Os, and can change which is lowest.", "r²SCAN+rVV10 can choose the wrong magnetic order, or give one to a crystal that really has none."], "caution": "Some of these results are doubtful; see the notes after them.", "values": {"refractive_index_at_long_wavelengths": 2.11, "electronic_permittivity": 4.45, "refractive_index_at_589_nm": 2.33, "refractive_index_at_589_nm_by_polarisation": {"across c": 2.32, "along c": 2.34}, "birefringence_at_long_wavelengths": 0.042, "birefringence_at_589_nm": 0.02, "abbe_number": null, "onset_of_direct_absorption_at_1_per_μm_eV": 1.73, "onset_above_band_gap_eV": 0.03, "onset_of_direct_absorption_at_10_per_μm_eV": 2.61, "direct_absorption_at_589_nm_per_μm": 0, "efficiency_of_an_ideal_solar_cell_0.5_μm_thick_by_direct_absorption_percent": 15.0}, "structure": {"cell": {"a": 9.256, "c": 8.154}, "sites": [["Ba", "3a", 0, 0, 0], ["Os", "3b", 0, 0, 0.5], ["Cl", "18h", 0.1171, 0.8829, 0.669]], "relaxed_in": "r²SCAN+rVV10", "starting_structure": "a calculated one, made by putting other elements into a structure from the Materials Project or the Crystallography Open Database and relaxing it with the learned potential PET-OMat"}, "ground_state": {"method": "r²SCAN+rVV10", "program": "dft", "energy_above_hull_meV_per_atom": 19, "magnetic_order": "antiferromagnetic"}, "notes_on_the_results": {"notes": ["Spin–orbit coupling takes much of r²SCAN+rVV10's gap, so this spectrum, which lacks it, may be far from the real one.", "Every transition is moved up by 1.12 eV, which makes the least direct gap 1.71 eV, as in HSE06. That is also its band gap, to within 0.02 eV.", "The transition across r²SCAN+rVV10's least direct gap is forbidden or nearly so: its Kane energy 2|p|²/m is under 0.01 eV. No transition at that point up to 3.0 eV higher has a mean Kane energy of 1 eV.", "Some polarisation reaches 1 per μm at 1.72 eV, but from 1.87 to 2.21 eV none does, and only at 2.22 eV do they all. By axis, it is first reached at 1.72 eV across c and 2.22 eV along c. In between, the strongest absorption falls back to 0.00 per μm, at 2.04 eV.", "Up to 9 eV, the mean ε₂, smoothed by 0.1 eV, has 6 peaks, of which the lowest in energy and the most prominent are 0.80 at 2.3 eV, 2.9 at 2.7 eV, 3.3 at 3.7 eV and 3.8 at 6.0 eV.", "The mean index rises by 0.4577 from 656 to 486 nm, for an Abbe number of 2.9, which doesn't count, since the crystal absorbs at or near those wavelengths.", "Sunlight (AM1.5G) offers 22.4 mA/cm² above the band gap of 1.70 eV, of which a film 500 nm thick on a mirror, with no reflection at its front, absorbs 11.7. With only the radiative loss of a perfect absorber with that gap, a film's efficiency would be 15.0%. That is as uncertain as the absorption near the edge.", "The shift exceeds the gap that it corrects, so the strength of the absorption near the edge is uncertain. Where that absorption is strong, the index is uncertain too, even at long wavelengths. In a magnet one shift for all transitions is crude, and those within an ion's own shell, which colour many such crystals, are missing. If p, d or f levels of Os form a band edge, spin–orbit coupling mixes them, which can brighten a weak or forbidden transition, though not one that parity forbids, and can shrink the spread between polarisations.", "A weaker band lies below the main absorption, and the onset at 1 per μm may be either's.", "The remaining notes are on the crystal's structure and ground state.", "The crystal's strongest bonds, judged by their lengths, formed chains before its relaxation, and now form a three-dimensional network.", "By the formula's charges, its Os has four 5d electrons, and in an octahedron spin–orbit coupling usually leaves such an ion with no moment (J = 0). So the real crystal may well have no moments on Os, and no order of them. In our tests K₂OsBr₆ and Ba₂YIrO₆ kept their moments even with the coupling, though both are really non-magnetic (Warzanowski et al., doi:10.1103/PhysRevB.108.125120, 2023; and Hammerath et al., arXiv:1707.06027, 2017)."]}, "run_times": {"this_property": ["HSE06 single point with band energies (16 atoms, 3×3×3 k-mesh, bands at 4 k-points, spin-polarised): 2.0 min on 16 vCPUs (Intel Xeon).", "r²SCAN+rVV10 single point with independent-particle optics (16 atoms, 5×5×5 k-mesh, 162 bands, k·p interpolation between the k-points, spin-polarised): 60 s on 16 vCPUs (Intel Xeon).", "r²SCAN+rVV10 single point with independent-particle optics (16 atoms, 5×5×5 k-mesh, 1 k-point for the optics, 45 empty bands, spin-polarised): 18 s on 16 vCPUs (AMD EPYC).", "Together these used 53 vCPU-minutes."]}}